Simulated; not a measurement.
{"formula": "CuAlSnSe4", "space_group": "I-4", "property": "dielectric response", "method": {"name": "r²SCAN perturbation theory for the field, and r²SCAN+rVV10 finite displacements for the vibrations, at 0 K", "program": "dft", "known_error": "In our tests against measurements, in r²SCAN, electronic permittivities over 5, in transition metals' compounds, were typically 16% too high (12 crystals), and static ones under 20 in those compounds were 13% off (10, mostly measured at room temperature)."}, "notes": ["In our tests on crystals that have gaps under 1.5 eV and no Pb or Bi, the electronic permittivity was up to 40% off.", "Our six compounds of Cu had electronic permittivities 15 to 38% too high.", "The indices and the reflectance, at normal incidence, hold well below the gap and above the vibrations, and the polarisability is by Clausius and Mossotti's relation. A single permittivity is a mean over directions, and the single index and the reflectance follow from the mean electronic permittivity. The principal indices are listed lowest first, and the birefringence is their spread.", "Tensors have x along a and y in the plane of a and b, and a Born tensor is that of the atom at its site's listed position, with a row for each direction of the field.", "The listed frequencies are harmonic, at Γ and transverse, with each degenerate set given once. Stability away from Γ wasn't calculated.", "The static permittivity is for a cell that keeps its shape, so it leaves out any part from a piezoelectric strain.", "The values leave out spin–orbit coupling.", "The remaining notes are on the crystal's structure and ground state.", "r²SCAN+rVV10 puts Cu's and Ag's filled d levels too high, so such a compound's gap is typically 0.6 to 1.1 eV too narrow, and can close."], "caution": "Some of these results are doubtful; see the notes after them.", "values": {"static_permittivity": 10.6, "electronic_permittivity": 8.24, "ionic_permittivity": 2.31, "refractive_index": 2.87, "principal_refractive_indices": [2.842, 2.842, 2.928], "birefringence": 0.086, "reflectance_below_the_gap": 0.234, "electronic_polarisability_Å3_per_formula_unit": 29.0, "static_permittivity_tensor": [[10.0, 0, 0], [0, 10.0, 0], [0, 0, 11.6]], "electronic_permittivity_tensor": [[8.08, 0, 0], [0, 8.08, 0], [0, 0, 8.57]], "born_charges_e": [{"site": "Cu", "mean": 0.75, "tensor": [[0.87, 0.29, 0], [-0.29, 0.87, 0], [0, 0, 0.53]]}, {"site": "Al", "mean": 2.51, "tensor": [[2.47, 1.04, 0], [-1.04, 2.47, 0], [0, 0, 2.59]]}, {"site": "Sn", "mean": 3.04, "tensor": [[2.75, -0.04, 0], [0.04, 2.75, 0], [0, 0, 3.61]]}, {"site": "Se", "mean": -1.57, "tensor": [[-1.86, -0.49, -0.75], [0.15, -1.18, -0.04], [-0.71, -0.09, -1.68]]}], "infrared_active_frequencies_cm-1": [67, 91, 101, 121, 165, 186, 222, 231, 348, 355], "permittivity_that_each_adds": [0.06, 0.16, 0.05, 0.28, 0.27, 0.02, 0.32, 0.38, 0.53, 0.23], "other_optical_frequencies_cm-1": [137, 182, 201], "highest_polar_longitudinal_frequency_cm-1": 370}, "structure": {"cell": {"a": 5.561, "c": 11.12}, "sites": [["Cu", "2a", 0, 0, 0], ["Al", "2b", 0, 0, 0.5], ["Sn", "2c", 0, 0.5, 0.25], ["Se", "8g", 0.2257, 0.2719, 0.6244]], "relaxed_in": "r²SCAN+rVV10", "starting_structure": "a calculated one from the Materials Project"}, "ground_state": {"method": "r²SCAN+rVV10", "program": "dft", "energy_above_hull_meV_per_atom": 11, "magnetic_order": "none"}, "notes_on_the_results": {"notes": ["The least direct gap is only 0.91 eV in r²SCAN+rVV10, whose gaps are usually too narrow, so the electronic permittivity and the figures that grow with it may be too large. In our tests r²SCAN's ε∞ was 7% above measurement in GaAs, but 29% in Cu₂O, whose band edge has d states.", "Of the 2.31 that the ions add to the mean permittivity, 0.53 comes from the vibration at 348 cm⁻¹ (kinetic energy 82% Al and 17% Se), 0.38 from that at 231 cm⁻¹ (58% Se and 42% Sn) and 0.32 from that at 222 cm⁻¹ (64% Se and 36% Sn). The lowest vibration that adds 0.1 or more is at 91 cm⁻¹ (43% Cu, 36% Se and 15% Sn), and adds 0.16. The polar vibrations' mean frequency, weighted by what each adds and taken over inverse squares, is 174 cm⁻¹. That leaves out those under 91 cm⁻¹, which together add only 0.06.", "The lowest optical vibration's kinetic energy is 49% Se, 36% Cu and 15% Sn, and the highest one's 82% Al and 17% Se."]}, "run_times": {"this_property": ["r²SCAN+rVV10 finite-difference Γ-point phonons with their ground state (7 atoms, 128 k-points): 33 s on 16 vCPUs (AMD EPYC).", "r²SCAN DFPT permittivity and Born charges with their ground state (7 atoms, 128 k-points, 432-point k-mesh for the density and further k-points of its own for the field's response): 56 s on 16 vCPUs (AMD EPYC).", "Together these used 24 vCPU-minutes."]}}